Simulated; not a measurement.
{"formula": "Cu4AuSi", "space_group": "Imma", "property": "orbital make-up of the electronic states", "method": {"name": "r²SCAN, with Löwdin's projections of the states", "program": "our DFT code", "known_error": "In our tests on 61 crystals, our DFT code and VASP agreed within 0.05 eV on a centre and 1 point on a share nine times in ten, but another choice of orbitals often changes a share by 10 to 60% of itself, and typically moves a centre by 0.1 eV, or by 0.3 for an early metal's d and 0.7 for a metal's p."}, "notes": ["Our DFT code projects the states on free atoms' orbitals, made orthogonal by Löwdin's method, and our own script averages over energy, so counts and shares are approximate.", "A shell's centre is the mean energy of the middle 80% of its filled states, over all its element's atoms, and its marks are the means around their 10% and 90% points. Its count includes its share of the bonds, so a formally empty shell has one too.", "Energies are from the Fermi level, and states are counted down to −12 eV, or −17 for Si 3p. A shell may have gaps between its marks, so its centre is a mean and needn't be a level. Weight in a distant band can pull a mark far out, and the centre too.", "Densities of states are of both spins, and are converged to about 5%, except beside narrow peaks and in dips. Those at the Fermi level are averaged over about 0.1 eV, so beside a steep edge they take in its tail.", "These states are calculated without spin–orbit coupling, which would split Au 5d."], "caution": "Some of these results are doubtful; see the notes after them.", "structure": {"cell": {"a": 4.363, "b": 15.892, "c": 4.433}, "sites": [["Cu", "8h", 0, 0.0784, 0.4695], ["Cu", "8h", 0, 0.155, 0.9656], ["Au", "4e", 0, 0.25, 0.4734], ["Si", "4a", 0, 0, 0]], "relaxed_in": "r²SCAN", "starting_structure": "a calculated one from the Alexandria database"}, "values": {"filled_shells": {"Cu 3d": {"electrons_per_atom": 9.7, "centre_eV": -3.31, "lower_mark_eV": -5.0, "upper_mark_eV": -2.1}, "Au 5d": {"electrons_per_atom": 9.7, "centre_eV": -4.85, "lower_mark_eV": -6.4, "upper_mark_eV": -2.4}, "Si 3p": {"electrons_per_atom": 3.1, "centre_eV": -4.77, "lower_mark_eV": -8.4, "upper_mark_eV": -0.9}}, "states_at_the_fermi_level_per_eV_per_atom": 0.3, "mean_states_per_eV_per_atom_in_ranges_from_the_fermi_level": {"−1.5 to 0 eV": 0.36, "−0.3 to 0 eV": 0.28, "0 to 0.3 eV": 0.32, "0 to 1.5 eV": 0.26}, "shares_at_the_fermi_level_percent": {"Cu 3d": 23, "Si 3p": 21, "Au 5d": 5, "the rest": 51}, "states_at_the_fermi_level_per_eV_per_atom_of_its_element": {"Cu 3d": 0.1, "Au 5d": 0.087, "Si 3p": 0.37}}, "ground_state": {"method": "r²SCAN", "program": "our DFT code", "energy_above_hull_meV_per_atom": 86, "magnetic_order": "none"}, "notes_on_the_results": {"notes": ["Within 1.5 eV of the Fermi level the density of states, per eV and atom and averaged over about 0.1 eV, is highest (0.41) at −1.20 eV. Within 1.5 eV of the Fermi level it is lowest (0.17) at +1.30 eV.", "The rest of the states lies in shells that aren't named, such as most elements' outer s, or in no orbital, as between the atoms. At the Fermi level it is so large that the named shells are a poor description. Most metals' empty p shells aren't projected on, so their neighbours' counts and shares take in part of that weight."]}, "run_times": {"this_property": ["Our DFT code, r²SCAN single point with density of states (12 atoms, 9×9×9 k-mesh, 16×16×16 k-mesh for the density of states): 34 s on 16 vCPUs (AMD EPYC)."]}}